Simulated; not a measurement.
{"formula": "BaGaAl", "space_group": "Cm", "property": "relaxed structure and formation energy", "method": {"name": "r²SCAN", "program": "dft", "known_error": "On alloys and other crystals with few anions or none in our tests, it missed measured formation enthalpies by 0.05 eV per atom and volumes by 1.5% on average. Its competing phases and elements may have used any of our builds. Put on one zero, their energies agreed within 0.13 meV per atom in nine of ten, but about one magnetic run in fifty ended in another state."}, "notes": ["A learned potential took the relaxation's first steps, and DFT finished it. No distortion of lower symmetry was looked for, except any that an order of spins or orbitals brings, so the crystal may be unstable against one.", "The hull is built from a list of measured and predicted phases of these elements, in the same method. Most of those were relaxed by a learned potential and then loosely by DFT, which in a few left the potential's cell as it was.", "The states at the Fermi level are averaged over about 0.1 eV.", "A label such as Ba1 counts that element's sites, in the structure's order.", "The formation energy is relative to bcc Ba, α-Ga and fcc Al."], "values": {"formation_energy_eV_per_atom": -0.429, "energy_above_hull_meV_per_atom": 29, "cohesive_energy_eV_per_atom": 3.25, "band_gap_eV": 0.0, "states_at_fermi_level_per_eV_per_atom": 0.46, "unenhanced_sommerfeld_coefficient_mJ_per_K2_per_mol_of_atoms": 1.09, "density_g_per_cm3": 4.62, "volume_Å3_per_atom": 28.04, "magnetic_order": "none", "dimensions_of_bonding": 3, "is_polar": true, "nearest_neighbours_Å": {"Ga–Al": 2.62, "Ba–Ga": 3.45, "Ba–Al": 3.48}, "neighbours": {"Ba1": "6 Al at 3.48 to 3.90 Å, 6 Ga at 3.48 to 4.20 Å and 5 Ba (1 at 3.65, 2 at 4.23 and 2 at 4.39 Å)", "Ba2": "6 Ga at 3.45 to 3.95 Å, 6 Al at 3.50 to 4.14 Å and 3 Ba (1 at 3.65 and 2 at 4.23 Å)", "Ga1": "2 Al at 2.63 Å, 1 Ga at 2.65 Å and 6 Ba at 3.47 to 3.89 Å [2 more Al at 3.23 Å]", "Ga2": "3 Al (2 at 2.62 and 1 at 2.65 Å), 1 Ga at 2.65 Å and 5 Ba (2 at 3.45, 2 at 3.48 and 1 at 3.95 Å)", "Al1": "3 Ga (2 at 2.63 and 1 at 2.65 Å), 1 Al at 2.66 Å and 5 Ba (2 at 3.48, 2 at 3.50 and 1 at 3.90 Å)", "Al2": "2 Ga at 2.62 Å, 1 Al at 2.66 Å and 6 Ba at 3.53 to 3.92 Å [2 more Ga at 3.23 Å]"}, "lowest_mixture_of_other_formulas": [{"formula": "Ba3Ga2Al3", "space_group": "P6_3/mmc", "share_of_atoms": 0.593, "formation_energy_eV_per_atom": -0.426, "structure_is_from": "the Materials Project"}, {"formula": "BaGa2", "space_group": "P6/mmm", "share_of_atoms": 0.222, "formation_energy_eV_per_atom": -0.577, "structure_is_from": "the Materials Project"}, {"formula": "BaGaAl3", "space_group": "I4mm", "share_of_atoms": 0.185, "formation_energy_eV_per_atom": -0.362, "structure_is_from": "Alexandria"}], "energy_above_that_mixture_meV_per_atom": 19}, "structure": {"cell": {"a": 11.812, "b": 4.387, "c": 8.013, "beta": 125.86}, "sites": [["Ba", "2a", 0, 0, 0], ["Ba", "2a", 0.1216, 0, 0.6733], ["Ga", "2a", 0.3472, 0, 0.511], ["Ga", "2a", 0.4302, 0, 0.2669], ["Al", "2a", 0.6978, 0, 0.4118], ["Al", "2a", 0.7833, 0, 0.1701]], "relaxed_in": "r²SCAN", "before_relaxation": {"source": "a calculated one from the Alexandria database", "space_group": "Cm", "cell": {"a": 11.827, "b": 4.47, "c": 8.045, "beta": 126.6}, "sites": [["Ba", "2a", 0, 0, 0], ["Ba", "2a", 0.1207, 0, 0.6658], ["Ga", "2a", 0.3494, 0, 0.5176], ["Ga", "2a", 0.4248, 0, 0.2584], ["Al", "2a", 0.7001, 0, 0.4104], ["Al", "2a", 0.7787, 0, 0.158]]}}, "notes_on_the_results": {"notes": ["The crystal lies 29 meV per atom above another structure of this formula, one from Alexandria in space group P4/nmm. That structure has a formation energy of −0.458 eV per atom and 28.0 Å³ per atom, and is listed with 6 atoms in its primitive cell. On its own mesh of k-points, that structure's gap is zero in r²SCAN.", "No lower state came from starting with parallel or opposed spins."]}, "run_times": {"relaxation_and_ground_state": ["The learned potential PET-MAD, first guess at the structure, which DFT may not use (6 atoms): 14 s on 4 vCPUs (AMD EPYC).", "r²SCAN single point, 8 runs (6 atoms): from 11 s (200 k-points, light settings) to 30 s (200 k-points, spin-polarised, light settings) on 4 vCPUs (Intel Xeon), summing to 2.9 min.", "r²SCAN single point, 4 runs (12 atoms, spin-polarised, light settings): from 9 s (100 k-points) to 19 s (120 k-points) on 16 vCPUs (Intel Xeon), summing to 53 s.", "r²SCAN relaxation (6 atoms, 240 k-points, 6 steps): 13 s on 16 vCPUs (Intel Xeon).", "r²SCAN single point with band energies (6 atoms, 288 k-points, bands at 347 k-points): 7 s on 16 vCPUs (AMD EPYC).", "Together these used 32 vCPU-minutes."]}}